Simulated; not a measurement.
{"formula": "Zn3Se2S", "space_group": "Cc", "property": "Seebeck coefficient against doping and temperature", "of": {"carriers": "holes"}, "method": {"name": "Boltzmann equation at a constant relaxation time, on r²SCAN's bands with spin–orbit coupling", "program": "The DFT code and BoltzTraP2 26.3.1"}, "notes": ["BoltzTraP2 interpolated the bands from 267 k-points that symmetry leaves distinct, and misses further points near the edges by about 1 meV.", "Each mass is that of one parabolic band with as many holes and the same conductivity or Seebeck coefficient.", "The values without an axis are for grains of all orientations side by side. In so low a symmetry the axes are the conductivity's principal ones, which are found anew at each doping and temperature.", "While one sign of carrier conducts, the coefficient depends on how the relaxation time changes with energy, and not on its length. The second set of values has scattering in proportion to the density of states, which in doped crystals missed measurements by more, nearly always falling short, and sometimes had the wrong sign.", "Doping only moves the Fermi level in the static crystal's bands, which is crude at 10²¹ per cm³. Phonon drag and polarons are left out, and whether the crystal can be so doped or so heated isn't calculated.", "The remaining notes are on the crystal's structure and ground state.", "The gap in r²SCAN is typically 20 to 30% too narrow, by our tests."], "caution": "Some of these results are doubtful; see the notes after them.", "values": {"net_doping_per_cm3": [1e+18, 1e+19, 1e+20, 1e+21], "seebeck_coefficient_microvolt_per_K": {"300 K": [510, 317, 147, 55], "600 K": [625, 428, 241, 103], "900 K": [694, 496, 304, 140]}, "seebeck_coefficient_with_scattering_by_density_of_states_microvolt_per_K": {"300 K": [418, 232, 89, 24], "600 K": [539, 343, 164, 50], "900 K": [607, 410, 221, 78]}, "seebeck_coefficient_by_axis_microvolt_per_K": {"best conducting": {"300 K": [497, 305, 142, 54], "600 K": [618, 421, 236, 101], "900 K": [689, 491, 299, 136]}, "second": {"300 K": [519, 324, 150, 55], "600 K": [630, 432, 244, 105], "900 K": [699, 501, 308, 145]}, "third": {"300 K": [522, 326, 149, 55], "600 K": [629, 432, 243, 102], "900 K": [696, 498, 304, 138]}}, "conductivity_over_relaxation_time_1e18_per_ohm_m_s": {"300 K": [0.037, 0.36, 3.5, 30], "600 K": [0.033, 0.33, 3.3, 30], "900 K": [0.031, 0.31, 3.1, 29]}, "conductivity_over_relaxation_time_by_axis_1e18_per_ohm_m_s": {"best conducting": {"300 K": [0.047, 0.45, 4.1, 33], "600 K": [0.039, 0.39, 3.8, 33], "900 K": [0.036, 0.36, 3.5, 32]}, "second": {"300 K": [0.033, 0.33, 3.2, 29], "600 K": [0.031, 0.31, 3.1, 29], "900 K": [0.03, 0.3, 3.0, 28]}, "third": {"300 K": [0.031, 0.31, 3.1, 27], "600 K": [0.03, 0.3, 2.9, 27], "900 K": [0.028, 0.28, 2.8, 26]}}, "fermi_level_below_the_valence_band_top_eV": {"300 K": [-0.08, -0.02, 0.07, 0.25], "600 K": [-0.23, -0.11, 0.02, 0.24], "900 K": [-0.41, -0.23, -0.04, 0.21]}, "conductivity_mass_in_electron_masses": {"300 K": [0.77, 0.77, 0.81, 0.94], "600 K": [0.84, 0.84, 0.86, 0.95], "900 K": [0.9, 0.9, 0.91, 0.98]}, "seebeck_mass_in_electron_masses": {"300 K": [1.1, 1.2, 1.3, 1.8], "600 K": [1.4, 1.4, 1.5, 1.9], "900 K": [1.6, 1.6, 1.6, 1.8]}, "highest_power_factor_over_relaxation_time_1e10_W_per_m_K2_s": {"300 K": 8.9, "600 K": 31, "900 K": 56}, "doping_at_that_power_factor_per_cm3": {"300 K": 1e+21, "600 K": 1e+21, "900 K": 1e+21}, "seebeck_coefficient_at_that_power_factor_microvolt_per_K": {"300 K": 55, "600 K": 103, "900 K": 140}, "with_a_coefficient_of_at_least_100_microvolt_per_K": {"highest_power_factor_over_relaxation_time_1e10_W_per_m_K2_s": {"300 K": 7.9}, "doping_at_that_power_factor_per_cm3": {"300 K": 2e+20}, "seebeck_coefficient_at_that_power_factor_microvolt_per_K": {"300 K": 101}}, "gap_of_these_bands_eV": 2.01}, "structure": {"cell": {"a": 6.825, "b": 11.823, "c": 6.822, "beta": 109.44}, "sites": [["Zn", "4a", 0, 0.0775, 0], ["Zn", "4a", 0.0034, 0.2432, 0.513], ["Zn", "4a", 0.0186, 0.4165, 0.0135], ["Se", "4a", 0.3817, 0.084, 0.1335], ["Se", "4a", 0.3826, 0.2521, 0.6334], ["S", "4a", 0.3823, 0.4187, 0.1342]], "relaxed_in": "r²SCAN", "starting_structure": "a calculated one from the Alexandria database"}, "ground_state": {"method": "r²SCAN", "program": "dft", "energy_above_hull_meV_per_atom": 5, "magnetic_order": "none"}, "notes_on_the_results": {"notes": ["The bands have a gap of 2.01 eV, against a gap of 2.10 eV without spin–orbit coupling.", "Within 0.3 eV of their top, the valence bands have maxima at Γ (one valley), at Γ (one valley, 0.02 eV lower) and at Γ (one valley, 0.29 eV lower).", "The highest power factor is sought among the dopings of 10¹⁷ to 10²¹ per cm³ that give the coefficient the carriers' own sign, and leave the Fermi level within 0.5 eV of the gap. At 300, 600 and 900 K it is still rising at one of those limits. At 300 K its coefficient is under 100 μV/K in size, so the carriers' own conduction of heat would leave a poor thermoelectric."], "on_the_method": {"known_error": "In our only tests with gaps over 1 eV in r²SCAN, on three oxides and TiCoSb, whose gaps reach 2.2 eV, it fell short of all 14 measured coefficients, typically by a third."}}, "run_times": {"this_property": ["r²SCAN+SOC single point with band energies, 3 runs (12 atoms, 36 k-points): from 42 s (bands at 55 k-points) to 3.0 min (bands at 153 k-points) on 16 vCPUs (AMD EPYC), summing to 4.9 min.", "BoltzTraP2, band interpolation and Boltzmann transport (12 atoms, 14 bands, 267 irreducible k-points): 8 s on 4 vCPUs (Intel Xeon).", "BoltzTraP2, band interpolation and search for valleys (12 atoms, 14 bands, 267 irreducible k-points): 4 s on 4 vCPUs (Intel Xeon).", "Together these used 79 vCPU-minutes."]}}